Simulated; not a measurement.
{"formula": "Rb6Au2I3Br", "space_group": "C2/m", "property": "band gap's change with temperature", "method": {"name": "the non-adiabatic theory of Allen, Heine and Cardona, with r²SCAN's electrons and harmonic phonons from displaced atoms in a supercell", "program": "VASP 6.6.1, with our DFT code for the Born charges and the electronic permittivity; UPET 0.3.1 for the learned potentials; phonopy 4.13.0 to test the phonons; and our own scripts for the force constants, the longest polar waves and Fröhlich's estimate", "known_error": "In our tests on tetrahedral group IV, III–V and II–VI semiconductors, 12 slopes near 300 K were typically 12% off measurement, mostly too gentle, and 15 zero-point shifts 40% off (most against the values in Miglio et al., arXiv:2011.12765), mostly too large in size, but other crystals may err far more: in LiH the method missed nearly all of the gap's measured fall from 0 to 300 K."}, "notes": ["Each shift, and each change of the cell, is from the static crystal, whose atoms are at rest. A band edge's shift is positive upward in energy. The edges' wave vectors are the ground state's, and a real or warm crystal may order its valleys otherwise. Excitons, spin–orbit coupling and the phonons' anharmonicity are left out.", "The phonons were calculated in one supercell, of 96 atoms and with one wave vector for its electrons, and interpolated to a mesh of 10×10×10, with a correction for longer polar waves.", "A broadening of the levels by 20 meV leaves the polar phonons' part of the slope unsure by about 20%, and usually too steep.", "With I and Au, spin–orbit coupling can change an edge and its shift.", "The vibrations are calculated without rVV10, in the cell that was relaxed with it.", "Fröhlich's binding, αħω, is what the field of the polar phonons alone would give a carrier at its band edge, and is only for comparison. Its mass is the square of the mean of √m over directions and over the edge's bands, a polar phonon's energy from the edge.", "A band edge's k is in the reciprocal vectors of the cell that is given.", "The remaining notes are on the crystal's structure and ground state.", "In our tests on compounds of Rh, Ir, Pd, Pt or Au with oxygen or a halogen, the gap in r²SCAN+rVV10 was typically 30 to 50% narrower than HSE06's, which may itself be too wide.", "With spin–orbit coupling a gap in r²SCAN+rVV10 is usually too narrow, so it needn't be nearer the real one than the gap without."], "caution": "Some of these results are doubtful; see the notes after them.", "values": {"slope_at_300_K_meV_per_K": null, "zero_point_shift_meV": null, "shift_at_300_K_meV": null, "change_from_0_to_300_K_meV": null, "band_gap_at_300_K_in_r²SCAN+rVV10_eV": null, "by_vibrations_at_a_fixed_lattice": {"slope_at_300_K_meV_per_K": -1.31, "zero_point_shift_meV": -193, "shift_at_300_K_meV": -516}, "valence_edge_at_a_fixed_lattice": {"at": "Γ", "slope_at_300_K_meV_per_K": 1.05, "zero_point_shift_meV": 133, "shift_at_300_K_meV": 396}, "conduction_edge_at_a_fixed_lattice": {"at": "a point near k = (0.63, 0, −0.04)", "slope_at_300_K_meV_per_K": -0.25, "zero_point_shift_meV": -60, "shift_at_300_K_meV": -121}, "frohlich_coupling": {"hole": 10, "electron": 3.9}, "frohlich_binding_meV": {"hole": 138, "electron": 51}, "frohlich_mass_m_e": {"hole": 6.0, "electron": 0.82}, "mean_electronic_permittivity": 3.0, "mean_static_permittivity": 4.9, "mean_polar_phonon_meV": 13, "mean_phonon_meV": 8, "rms_displacement_along_one_axis_pm": {"Br": {"0 K": 5.9, "300 K": 18.6}, "Rb": {"0 K": 5.8, "300 K": 19.0}, "I": {"0 K": 5.4, "300 K": 19.0}, "Au": {"0 K": 5.1, "300 K": 20.1}}}, "structure": {"cell": {"a": 8.678, "b": 15.029, "c": 8.658, "beta": 109.51}, "sites": [["Rb", "4i", 0.2469, 0, 0.2342], ["Rb", "8j", 0.2434, 0.3344, 0.2333], ["Au", "4g", 0, 0.1665, 0], ["I", "2c", 0, 0, 0.5], ["I", "4h", 0, 0.3323, 0.5], ["Br", "2b", 0, 0.5, 0]], "relaxed_in": "r²SCAN+rVV10", "starting_structure": "a calculated one from the Alexandria database"}, "ground_state": {"method": "r²SCAN+rVV10", "program": "our DFT code", "energy_above_hull_meV_per_atom": 44, "band_gap_eV": 3.55, "band_gap_with_spin_orbit_eV": 3.45, "magnetic_order": "none"}, "notes_on_the_results": {"notes": ["The thermal expansion is left out, since in the learned potential PET-OMAD, which relaxes the structure in place of DFT, some modes change so steeply with strain that the approximation fails by 300 K, as it does near a soft mode or in a very anharmonic crystal.", "Taken at face value it gives a mean linear coefficient of 22.5 × 10⁻⁶/K.", "Without the expansion there are no totals, and the values at a fixed lattice aren't those of a real crystal.", "Halving that mesh moves the shifts at 0 and 300 K by 31 and 26 meV, and the slope by 0.02 meV/K.", "A hole couples so strongly that it may well trap itself, which this theory leaves out.", "The conduction edge's shift was taken 0.09 Å⁻¹ from it, at the nearest point that the sums' meshes hold, which makes it less sure.", "Br, Rb, I and Au move so far that anharmonicity, which is left out, probably matters at 300 K.", "In VASP's runs for the vibrations, the gap between the wave vectors of the ground state's edges is 3.64 eV before any shift."]}, "run_times": {"this_property": ["Our DFT code, r²SCAN single point (12 atoms, 3×3×3 k-mesh): 14 s on 4 vCPUs (Intel Xeon).", "Our DFT code, r²SCAN DFPT permittivity and Born charges with their ground state (12 atoms, 3×3×3 k-mesh, further k-points of its own for the field's response): 36 s on 16 vCPUs (Intel Xeon).", "The learned potential PET-OMAD, relaxation, and quasi-harmonic phonons in supercells (12-atom unit cell): 1.8 min on 4 vCPUs (Intel Xeon).", "Our DFT code, r²SCAN+rVV10 single point with band energies, 2 runs (12 atoms, 3×3×3 k-mesh, bands at 10 k-points): 18 to 24 s each on 4 vCPUs (Intel Xeon)."]}}